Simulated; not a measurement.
{"formula": "Co2NbIn", "space_group": "P4/mmm", "property": "orbital make-up of the electronic states", "method": {"name": "r²SCAN, with Löwdin's projections of the states", "program": "our DFT code", "known_error": "In our tests on 61 crystals, our DFT code and VASP agreed within 0.05 eV on a centre and 1 point on a share nine times in ten, but another choice of orbitals often changes a share by 10 to 60% of itself, and typically moves a centre by 0.1 eV, or by 0.3 for an early metal's d and 0.7 for a metal's p."}, "notes": ["Our DFT code projects the states on free atoms' orbitals, made orthogonal by Löwdin's method, and our own script averages over energy, so counts and shares are approximate.", "A shell's centre is the mean energy of the middle 80% of its filled states, over all its element's atoms, and its marks are the means around their 10% and 90% points. Its count includes its share of the bonds, so a formally empty shell has one too.", "Energies are from the Fermi level, and states are counted down to −12 eV, or −17 for Nb 4d, In 5s and In 5p. A shell may have gaps between its marks, so its centre is a mean and needn't be a level. Weight in a distant band can pull a mark far out, and the centre too.", "Densities of states are of both spins, and are converged to about 5%, except beside narrow peaks and in dips. Those at the Fermi level are averaged over about 0.1 eV, so beside a steep edge they take in its tail.", "The rest of the states lies in shells that aren't named, such as most elements' outer s, or in no orbital, as between the atoms. Most metals' empty p shells aren't projected on, so their neighbours' counts and shares take in part of that weight.", "These states are calculated without spin–orbit coupling, which would split In 5p.", "The remaining notes are on the crystal's structure and ground state.", "r²SCAN puts the magnetic metals Cr, Fe and Co too low in energy beside many of their compounds, so one that has been made can seem unstable, most of all where that element is among its competing phases.", "r²SCAN can give a metal moments that are too large, or that the real one lacks, and can choose the wrong order."], "structure": {"cell": {"a": 3.131, "c": 6.132}, "sites": [["Co", "2g", 0, 0, 0.2266], ["Nb", "1c", 0.5, 0.5, 0], ["In", "1d", 0.5, 0.5, 0.5]], "relaxed_in": "r²SCAN", "starting_structure": "a calculated one from the Alexandria database"}, "values": {"filled_shells": {"Co 3d": {"electrons_per_atom": 7.8, "centre_eV": -2.66, "lower_mark_eV": -4.3, "upper_mark_eV": -1.3}, "Nb 4d": {"electrons_per_atom": 4.3, "centre_eV": -3.09, "lower_mark_eV": -4.9, "upper_mark_eV": -1.0}, "In 5s": {"electrons_per_atom": 1.1, "centre_eV": -6.79, "lower_mark_eV": -9.6, "upper_mark_eV": -2.9}, "In 5p": {"electrons_per_atom": 2.5, "centre_eV": -3.93, "lower_mark_eV": -7.7, "upper_mark_eV": -1.2}}, "states_at_the_fermi_level_per_eV_per_atom": 0.47, "mean_states_per_eV_per_atom_in_ranges_from_the_fermi_level": {"−1.5 to 0 eV": 0.61, "−0.3 to 0 eV": 0.28, "0 to 0.3 eV": 0.71, "0 to 1.5 eV": 0.95}, "shares_at_the_fermi_level_percent": {"Nb 4d": 52, "Co 3d": 35, "In 5p": 6, "In 5s": 1, "the rest": 6}, "states_at_the_fermi_level_per_eV_per_atom_of_its_element": {"Co 3d": 0.32, "Nb 4d": 0.98, "In 5s": 0.027, "In 5p": 0.11}}, "ground_state": {"method": "r²SCAN", "program": "our DFT code", "energy_above_hull_meV_per_atom": 59, "magnetic_order": "antiferromagnetic"}, "notes_on_the_results": {"notes": ["Within 1.5 eV of the Fermi level the density of states, per eV and atom and averaged over about 0.1 eV, is highest (1.78) at +0.90 eV. It stays above half of that from +0.73 to +1.38 eV. Within 1.5 eV of the Fermi level it is lowest (0.20) at −0.25 eV.", "The remaining notes are on the crystal's structure and ground state.", "The crystal lies 59 meV per atom above another structure of this formula, one built by analogy with a form of Co₂NbAl, in space group Fm-3m."]}, "run_times": {"this_property": ["Our DFT code, r²SCAN single point with density of states (8 atoms, 363 k-points, 2,646-point k-mesh for the density of states, spin-polarised): 31 s on 16 vCPUs (Intel Xeon)."]}}